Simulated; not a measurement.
{"formula": "Rb4NaPu3O8", "space_group": "C2/m", "property": "relaxed structure and formation energy", "method": {"name": "r²SCAN+U (U = 1 eV on Pu)", "program": "dft", "known_error": "On 18 oxides and halides of Np and Pu in our tests, each left out of the fit of its elements' energies, it missed measured formation enthalpies by 0.04 eV per atom on average, but, partly against estimated enthalpies, it put some halides 0.05 to 0.27 too low."}, "notes": ["A learned potential took the relaxation's first steps, and DFT finished it. No distortion of lower symmetry was looked for, except any that an order of spins or orbitals brings, so the crystal may be unstable against one.", "The values with spin–orbit coupling rest on a further run, with no atom moved and the spins started along c. All the others leave it out.", "The hull is built from a list of measured and predicted phases of these elements, in the same method. Most of those were relaxed by a learned potential and then loosely by DFT, which in a few left the potential's cell as it was.", "The energies of the metals with a U, and of O₂, F₂ and Cl₂, each have a shift that is fitted to measured formation enthalpies.", "The density takes Pu's mass number as 244.", "A label such as Rb1 counts that element's sites, in the structure's order.", "The formation energy is relative to bcc Rb, bcc Na, Pu's fitted energy and O₂'s fitted energy.", "Our list of phases has no other structure of this formula, so none was compared.", "The moments on plutonium are the spins alone, without the orbital moment, which opposes the spin and is usually as large or larger. The real moments on plutonium, and their order, may be quite different, or they may vanish.", "Plutonium has no stable isotope, so this crystal is radioactive.", "Its two gaps alone don't show whether spin–orbit coupling has inverted the bands.", "The formation energy isn't corrected for spin–orbit coupling.", "In our tests on NpO₂ and PuO₂, the gap in r²SCAN+U was 0.9 to 1.4 eV too narrow (against the measured gaps in McCleskey et al., J. Appl. Phys. 113, 013515, 2013).", "With spin–orbit coupling a gap in r²SCAN+U is usually too narrow, unless the bands are inverted, so it needn't be nearer the real one than the gap without.", "r²SCAN+U can choose the wrong magnetic order, or give one to a crystal that really has none.", "With a U, an order of the f orbitals can distort a crystal far more than it really does."], "caution": "Some of these results are doubtful; see the notes after them.", "values": {"formation_energy_eV_per_atom": -2.592, "energy_above_hull_meV_per_atom": 0, "band_gap_eV": 0.25, "density_g_per_cm3": 7.12, "volume_Å3_per_atom": 17.85, "magnetic_order": "ferromagnetic", "kind_of_order_is_decided_in_this_method": false, "net_moment_μB_per_formula_unit": 13.0, "band_gap_with_spin_orbit_eV": 0.1, "dimensions_of_bonding": 3, "is_polar": false, "nearest_neighbours_Å": {"Pu–O": 2.21, "Na–O": 2.52, "Rb–O": 2.81}, "neighbours": {"Rb1": "6 O (2 at 2.88 and 4 at 2.96 Å)", "Rb2": "6 O at 2.81 Å", "Rb3": "6 O (2 at 2.92, 2 at 3.01 and 2 at 3.05 Å) [RbO₆ octahedron, angles 74 to 106°]", "Na": "6 O (2 at 2.52 and 4 at 2.53 Å) [NaO₆ octahedron, angles 77 to 103°]", "Pu1": "6 O (4 at 2.35 and 2 at 2.40 Å) [PuO₆ octahedron, angles 78 to 102°]", "Pu2": "6 O (2 at 2.21, 2 at 2.28 and 2 at 2.36 Å) [PuO₆ octahedron, angles 79 to 101°]", "O1 and O3": "2 Pu at 2.21 to 2.35 Å, 1 Na at 2.52 to 2.53 Å and 3 Rb at 2.81 to 3.05 Å", "O2": "3 Pu (2 at 2.36 and 1 at 2.40 Å) and 3 Rb (1 at 2.88 and 2 at 2.92 Å)"}, "shortest_distances_of_other_pairs_Å": {"Rb–Rb": 3.57, "Na–Pu": 3.57, "Pu–Pu": 3.57, "Rb–Na": 3.84, "Rb–Pu": 3.84}, "lowest_mixture_of_other_formulas": [{"formula": "Rb2PuO3", "space_group": "C2/m", "share_of_atoms": 0.562, "formation_energy_eV_per_atom": -2.512, "structure_is_by_analogy": true}, {"formula": "RbPu2O4", "space_group": "Pnma", "share_of_atoms": 0.219, "formation_energy_eV_per_atom": -3.103, "structure_is_by_analogy": true}, {"formula": "Na2PuO3", "space_group": "C2/c", "share_of_atoms": 0.188, "formation_energy_eV_per_atom": -2.634, "structure_is_by_analogy": true}, {"formula": "Rb", "share_of_atoms": 0.031}], "energy_above_that_mixture_meV_per_atom": -6}, "structure": {"cell": {"a": 12.356, "b": 7.142, "c": 7.68, "beta": 122.55}, "sites": [["Rb", "2a", 0, 0, 0], ["Rb", "2b", 0, 0.5, 0], ["Rb", "4e", 0.25, 0.25, 0], ["Na", "2c", 0, 0, 0.5], ["Pu", "2d", 0, 0.5, 0.5], ["Pu", "4f", 0.25, 0.25, 0.5], ["O", "4i", 0.2407, 0, 0.6763], ["O", "4i", 0.2695, 0, 0.3172], ["O", "8j", 0.0379, 0.2667, 0.3228]], "relaxed_in": "r²SCAN+U (U = 1 eV on Pu)", "before_relaxation": {"source": "a calculated one from the Alexandria database", "space_group": "R-3m", "cell": {"a": 7.132, "c": 19.554}, "sites": [["Rb", "3a", 0, 0, 0], ["Rb", "9e", 0.5, 0, 0], ["Na", "3b", 0, 0, 0.5], ["Pu", "9d", 0.5, 0, 0.5], ["O", "6c", 0, 0, 0.2279], ["O", "18h", 0.151, 0.849, 0.109]]}}, "notes_on_the_results": {"notes": ["The crystal's relaxation began in space group R-3m with 16 atoms in the primitive cell, and didn't keep that symmetry.", "Through its 6 O, Na shares edges with 6 Pu. Through its 6 O, each Pu shares edges with 2 Na and 4 Pu. That count leaves out Rb.", "The magnetic order is undecided, since the lowest states are too close to rank with confidence.", "Occupations of the f shells' natural orbitals, out of 1 for each spin, with U = 1 eV on Pu: Pu2, majority 0.99 × 3, 0.98, 0.24, 0.17, 0.14 and minority 0.12, 0.11, 0.08, 0.04, 0.03 × 2, 0.00; Pu1, majority 0.99 × 2, 0.98, 0.96, 0.91, 0.10, 0.09 and minority 0.07, 0.06, 0.04, 0.03, 0.02 × 2, 0.00. These 5f orbitals are found without spin–orbit coupling, which would mix them, so the real states are combinations of them.", "The electrons with a U may settle in several states, and this is the lowest that a search found in this cell. The orbitals with a U have less symmetry than the starting structure, and the atoms were free to follow.", "Whether the band gap is direct is left open, since the calculated cell is nearly 4 copies of a smaller one, whose bands it folds together."]}, "run_times": {"relaxation_and_ground_state": ["The learned potential PET-OMat, first guess at the structure, which DFT may not use (16 atoms): 13 s on 4 vCPUs (Intel Xeon).", "r²SCAN+U single point, 11 runs (16 atoms, spin-polarised): from 32 s (24 k-points, light settings) to 1.8 min (36 k-points) on 4 vCPUs (Intel Xeon), summing to 12 min.", "r²SCAN+U single point, 21 runs (spin-polarised): from 12 s (32 atoms, 32 k-points, light settings) to 3.6 min (64 atoms, 12 k-points, light settings) on 16 vCPUs, summing to 28 min.", "r²SCAN+U single point (32 atoms, 400 k-points, spin-polarised): 5.2 min on 32 vCPUs (Intel Xeon).", "r²SCAN+U search for the lowest filling of the orbitals, 3 runs (16 atoms, 2×2×2 k-mesh, spin-polarised, light settings): 32 to 73 s each on 4 vCPUs (Intel Xeon), summing to 2.5 min.", "r²SCAN+U relaxation, 11 runs (spin-polarised): from 1.9 min (16 atoms, 200 k-points, 2 steps) to 29 min (64 atoms, 16 k-points, 11 steps) on 16 vCPUs (Intel Xeon), summing to 1.9 h.", "r²SCAN+U relaxation (64 atoms, 50 k-points, spin-polarised, 2 steps): 14 min on 32 vCPUs (Intel Xeon).", "r²SCAN+U single point with band energies, 3 runs (16 atoms, spin-polarised): from 32 s (48 k-points, bands at 15 k-points) to 99 s (200 k-points, bands at 28 k-points) on 16 vCPUs (Intel Xeon), summing to 3.7 min.", "r²SCAN+U+SOC single point with band energies, 2 runs (16 atoms, 48 k-points): 9.5 min (bands at 15 k-points) and 19 min (with a search for the band edges over many further k-points) on 16 vCPUs (Intel Xeon).", "Together these used 57 vCPU-hours."]}}